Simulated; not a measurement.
{"formula": "ScSe", "space_group": "P-6m2", "property": "optical response and colour of a metal", "method": {"name": "r²SCAN", "program": "dft", "known_error": "In our tests on 21 metals, its reflectance near 633 nm missed the measured one by 4 percentage points in the median, but by 19 to 28 in copper, TiN and AuAl₂, and in an earlier test by 38 in VN."}, "notes": ["The spectrum is that of independent particles, without local fields or spin–orbit coupling. The free electrons' damping isn't calculated, but taken as 0.1 eV. The transitions between bands are smeared by 0.1 eV, and their lifetimes, which would smooth peaks and dips, are left out.", "A reflectance is a flat surface's at normal incidence, and the colour is that of its mirror reflection in daylight. They and ε are means over polarisations. The film is free-standing and has that mean ε, and the sunlight is AM1.5G. The sphere is far smaller than the wavelength, and a value for a range is a mean over photon energy. The dip is the lowest clear local minimum from 390 to 750 nm, and its place is only rough.", "These are the figures of the magnetic order that is given, and can change much with that order. The plasma energy and colour can be far off if the moments are false.", "The lowest plasmon is taken as the first energy at which ε₁ rises through zero with an ε₂ under 2, or under 5 if that zero is sharp. The strongest peak of energy loss can lie far higher. Over 8 eV ε₁ often grazes zero, so the plasmon can be many eV wide, and another zero could have counted. Its energy hasn't been tested against measurement.", "The remaining notes are on the crystal's structure and ground state.", "r²SCAN can give a metal moments that are too large, or that the real one lacks, and can choose the wrong order."], "caution": "The crystal's structure or ground state is in some doubt; see the notes after the results.", "values": {"unscreened_plasma_energy_of_free_electrons_eV": 2.31, "least_unscreened_plasma_energy_over_polarisations_eV": 2.23, "polarisation_of_plasmon_and_onset": "none, as they are those of the mean ε", "lowest_plasmon_eV": 9.16, "interband_onset_eV": 0.59, "reflectance_percent": {"450 nm": 27, "550 nm": 32, "633 nm": 33, "650 nm": 34}, "permittivity_at_633_nm": {"ε1": 6.2, "ε2": 8.2}, "dip_in_reflectance": {"wavelength_nm": 440, "reflectance_percent": 27}, "interband_ε2": {"0.5 eV": 0.29, "0.75 eV": 2.5, "1 eV": 4.4, "1.25 eV": 8.3, "1.5 eV": 12, "2 eV": 7.9, "3 eV": 6.1, "5 eV": 12}, "colour_CIELAB": {"L*": 63, "a*": -2, "b*": 5, "C*": 5}, "sunlight_absorbed_by_an_opaque_piece_percent": 66, "daylight_through_a_10_nm_film_percent": 47, "width_of_hyperbolic_range_eV": 0.0, "absorption_of_a_small_sphere_in_water_um2_per_um3": {"400 to 700 nm": 14, "700 to 1350 nm": 4.8}, "mean_interband_ε2_from_800_to_2500_nm": 5.7}, "structure": {"cell": {"a": 3.668, "c": 3.56}, "sites": [["Sc", "1a", 0, 0, 0], ["Se", "1d", "1/3", "2/3", 0.5]], "relaxed_in": "r²SCAN", "starting_structure": "a calculated one from the Alexandria database"}, "ground_state": {"method": "r²SCAN", "program": "dft", "energy_above_hull_meV_per_atom": 62, "magnetic_order": "ferromagnetic"}, "notes_on_the_results": {"notes": ["The free electrons' plasma energy is 2.31 eV (2.2 across c and 2.5 along c). The mean ε₁ first rises through zero at 0.57 eV, but with an ε₂ of 3.6 that is too damped to count as a plasmon. With such a loss a zero counts only if its width is under a fifth of its energy, and this one's width is 0.12 eV, which depends on the assumed damping. The lowest zero that is sharp, or has little loss, is the plasmon at 9.16 eV. By axis, the lowest plasmons are: none under 8 eV (a zero at 0.54 eV is too damped) across c and 0.65 eV along c.", "Up to 8 eV, the mean ε₂ of the transitions between bands has local peaks of 12 at 1.5 eV, 7.9 at 3.6 eV and 12 at 5.1 eV. It first reaches 1 at 0.59 eV. A clear window, in which it stays under 1 just above the plasmon, is looked for only where the plasmon lies under 5 eV.", "Between 0.5 and 5 eV, a small sphere of it in water absorbs with its most prominent peak at 3.76 eV, where its cross-section for each volume is 32 μm² per μm³ and ε is 1.6 + 5.6i for the polarisation that absorbs most. The sphere's plasmon needs ε₁ near −3.5 and a small ε₂.", "From 5.84 eV to 6.21 eV, ε₁ is negative for one polarisation and positive for another, and that is the widest of several such stretches. But to count as hyperbolic it has to be larger in size than ε₂ in both, and no such range is 0.05 eV wide. Within that stretch it comes nearest at 6.04 eV, where ε is 0.68 + 10i across c and −0.69 + 10i along c.", "The remaining notes are on the crystal's structure and ground state.", "The crystal lies 62 meV per atom above another structure of this formula, one built by analogy with a form of ScTe, in space group P6_3/mmc.", "Another structure of this formula, a measured one (COD 1537916) in space group Fm-3m, lies 29 meV per atom below the crystal."]}, "run_times": {"this_property": ["r²SCAN single point with independent-particle optics (2 atoms, 6,480 k-points, 32 bands, k·p interpolation between the k-points, spin-polarised): 55 s on 4 vCPUs (Intel Xeon)."]}}